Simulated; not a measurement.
{"formula": "MgPt6Sb", "space_group": "Fm-3m", "property": "plasma frequency and Fermi velocity", "method": {"name": "r²SCAN", "program": "The DFT code and BoltzTraP2 26.3.1", "known_error": "In our tests on 28 metals, its plasma frequencies missed the measured ones by 13% in the median and were mostly too high, most of all in the magnets Fe and FeSn, at 1.7 and 2.6 times the measured."}, "notes": ["BoltzTraP2 interpolated the bands from 364 irreducible k-points. The sums over the Fermi surface are at 300 K, without spin–orbit coupling. The plasma frequency is Drude's, unscreened. All electrons are taken to have one mean free path λ, which isn't calculated. Correlations that make electrons heavier are left out."], "caution": "The crystal's structure or ground state is in some doubt; see the notes after the results.", "structure": {"cell": {"a": 7.973}, "sites": [["Mg", "4a", 0, 0, 0], ["Pt", "24d", 0, 0.25, 0.25], ["Sb", "4b", 0.5, 0.5, 0.5]], "relaxed_in": "r²SCAN", "starting_structure": "a calculated one, made by putting other elements into a structure from the Materials Project or the Crystallography Open Database and relaxing it with the learned potential PET-OMat"}, "values": {"plasma_frequency_eV": 3.98, "rms_fermi_velocity_1e5_m_per_s": 3.8, "resistivity_times_mean_free_path_1e-16_ohm_m2": 13.9}, "ground_state": {"method": "r²SCAN", "program": "dft", "energy_above_hull_meV_per_atom": 42, "magnetic_order": "none"}, "notes_on_the_results": {"notes": ["On their own k-mesh, these sums have 0.67 states per eV and atom at the Fermi level.", "The remaining notes are on the crystal's structure and ground state.", "Another structure of this formula, one from Alexandria in space group P4/mmm, lies 14 meV per atom below the crystal."]}, "run_times": {"this_property": ["r²SCAN single point with band energies, 3 runs (8 atoms, 7×7×7 k-mesh): from 9 s (bands at 29 k-points) to 16 s (bands at 145 k-points) on 4 vCPUs (AMD EPYC), summing to 37 s.", "r²SCAN single point with band energies, 4 runs (8 atoms, 7×7×7 k-mesh): from 10 s to 14 s (both of those: bands at 320 k-points) on 16 vCPUs (AMD EPYC), summing to 46 s.", "BoltzTraP2, band interpolation and Boltzmann transport, 4 runs (8 atoms, 9 bands): from 6 s (29 irreducible k-points) to 13 s (364 irreducible k-points) on 4 vCPUs (AMD EPYC), summing to 33 s.", "Together these used 17 vCPU-minutes."]}}